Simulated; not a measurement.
{"formula": "Ta2AuAl", "space_group": "Pmmm", "property": "Mössbauer parameters", "of": {"nucleus": "197Au"}, "method": {"name": "r²SCAN", "program": "dft", "known_error": "Those of linear gold(I) were 11 to 38% too small, and those of square-planar gold(III) up to 1.9 mm/s off, most of all where the measured one is near zero."}, "notes": ["Spin–orbit coupling is left out, which can move the gradients at and beside Ta and Au. In our tests it moved some heavy elements' by next to nothing, and Bi's in Bi₂Se₃ by over half.", "The line was fitted to shifts from −1.47 to +2.45 mm/s, so one outside that range may be further off."], "structure": {"cell": {"a": 2.89, "b": 4.199, "c": 5.565}, "sites": [["Ta", "2q", 0, 0, 0.2575], ["Au", "1f", 0.5, 0.5, 0], ["Al", "1h", 0.5, 0.5, 0.5]], "relaxed_in": "r²SCAN", "starting_structure": "a calculated one from the Alexandria database"}, "values": {"sites": {"Au": {"isomer_shift_mm_per_s": null, "quadrupole_splitting_mm_per_s": -2.25, "Vzz_1e21_V_per_m2": -20.0, "asymmetry": 0.61, "Vzz_axis": "along b"}}}, "ground_state": {"method": "r²SCAN", "program": "dft", "energy_above_hull_meV_per_atom": 85, "magnetic_order": "none"}, "notes_on_the_results": {"notes": ["The parameters are for atoms at rest. Velocities are for the γ ray of 77.3 keV. The splitting has the sign of eQVzz, for the ground level's tabulated quadrupole moment Q of +547 mb (Stone, IAEA, INDC(NDS)-0833, 2021).", "At Au the isomer shift comes out as +3.65 mm/s.", "By Löwdin's projections in the DFT code, Au's d orbitals hold 9.46 electrons, and dxy + dx²−y² − (dxz + dyz)/2 − dz² is +0.05, with z along the axis of Vzz. These counts move charge from anions to cations, so they compare only between sites with like neighbours, and to about 0.03 electron. A positive imbalance makes Vzz more positive, but uneven p orbitals, which aren't counted, often outweigh it.", "The isomer shift is against a source in Pt, from the density at the nucleus by a straight line that is fitted to the measured shifts of 12 sites. It misses those by nearly a fifth of their range, so the shift isn't given as a value."]}, "run_times": {"this_property": ["r²SCAN single point with electric field gradients (4 atoms, 14,364 k-points): 3.3 min on 4 vCPUs (Intel Xeon).", "r²SCAN single point with electric field gradients on a coarser k-mesh as a check (4 atoms, 5,600 k-points): 1.9 min on 4 vCPUs (Intel Xeon).", "r²SCAN single point (4 atoms, 3,168 k-points): 34 s on 4 vCPUs (Intel Xeon).", "Together these used 23 vCPU-minutes."]}}